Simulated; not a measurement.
{"formula": "Ta2Fe3Sn", "space_group": "P6_3/mmc", "property": "orbital make-up of the electronic states", "method": {"name": "r²SCAN, with Löwdin's projections of the states", "program": "our DFT code", "known_error": "In our tests on 61 crystals, our DFT code and VASP agreed within 0.05 eV on a centre and 1 point on a share nine times in ten, but another choice of orbitals often changes a share by 10 to 60% of itself, and typically moves a centre by 0.1 eV, or by 0.3 for an early metal's d and 0.7 for a metal's p."}, "notes": ["Our DFT code projects the states on free atoms' orbitals, made orthogonal by Löwdin's method, and our own script averages over energy, so counts and shares are approximate.", "A shell's centre is the mean energy of the middle 80% of its filled states, over all its element's atoms, and its marks are the means around their 10% and 90% points. Its count includes its share of the bonds, so a formally empty shell has one too.", "Energies are from the Fermi level, and states are counted down to −12 eV, or −17 for Ta 5d, Sn 5s and Sn 5p. A shell may have gaps between its marks, so its centre is a mean and needn't be a level. Weight in a distant band can pull a mark far out, and the centre too.", "Densities of states are of both spins, and are converged to about 5%, except beside narrow peaks and in dips. Those at the Fermi level are averaged over about 0.1 eV, so beside a steep edge they take in its tail.", "The rest of the states lies in shells that aren't named, such as most elements' outer s, or in no orbital, as between the atoms. Most metals' empty p shells aren't projected on, so their neighbours' counts and shares take in part of that weight.", "These states are calculated without spin–orbit coupling, which would split Sn 5p and Ta 5d.", "The remaining notes are on the crystal's structure and ground state.", "r²SCAN puts the magnetic metals Cr, Fe and Co too low in energy beside many of their compounds, so one that has been made can seem unstable, most of all where that element is among its competing phases. r²SCAN puts grey tin, the reference for Sn, about 0.1 eV per atom too far below white tin, the metal (against the real difference in Mehl et al., arXiv:2010.07168). So a metal's formation energy can be about 0.1 eV too high for each Sn atom, as our fit to measured intermetallics also finds, with a wide scatter. That changes its energy above the hull only where elemental Sn is a competing phase.", "r²SCAN can give a metal moments that are too large, or that the real one lacks, and can choose the wrong order."], "structure": {"cell": {"a": 4.963, "c": 8.401}, "sites": [["Ta", "4f", "1/3", "2/3", 0.0675], ["Fe", "6h", 0.8237, 0.6474, 0.25], ["Sn", "2a", 0, 0, 0]], "relaxed_in": "r²SCAN", "starting_structure": "a guess, made by putting other elements into a structure that a learned potential had relaxed, and scaling its cell"}, "values": {"filled_shells": {"Ta 5d": {"electrons_per_atom": 4.1, "centre_eV": -2.22, "lower_mark_eV": -5.0, "upper_mark_eV": -0.4}, "Fe 3d": {"electrons_per_atom": 6.7, "centre_eV": -2.69, "lower_mark_eV": -4.5, "upper_mark_eV": -0.9}, "Sn 5s": {"electrons_per_atom": 1.3, "centre_eV": -9.03, "lower_mark_eV": -10.3, "upper_mark_eV": -3.8}, "Sn 5p": {"electrons_per_atom": 3.2, "centre_eV": -4.14, "lower_mark_eV": -6.5, "upper_mark_eV": -1.3}}, "states_at_the_fermi_level_per_eV_per_atom": 0.71, "mean_states_per_eV_per_atom_in_ranges_from_the_fermi_level": {"−1.5 to 0 eV": 0.93, "−0.3 to 0 eV": 0.72, "0 to 0.3 eV": 0.83, "0 to 1.5 eV": 0.76}, "shares_at_the_fermi_level_percent": {"Ta 5d": 45, "Fe 3d": 44, "Sn 5p": 3, "the rest": 8}, "states_at_the_fermi_level_per_eV_per_atom_of_its_element": {"Ta 5d": 0.96, "Fe 3d": 0.62, "Sn 5s": 0.009, "Sn 5p": 0.13}}, "ground_state": {"method": "r²SCAN", "program": "our DFT code", "energy_above_hull_meV_per_atom": 49, "magnetic_order": "antiferromagnetic"}, "notes_on_the_results": {"notes": ["Within 1.5 eV of the Fermi level the density of states, per eV and atom and averaged over about 0.1 eV, is highest (1.79) at the lower end of that range. Within 1.5 eV of the Fermi level it is lowest (0.45) at +0.45 eV."]}, "run_times": {"this_property": ["Our DFT code, r²SCAN single point with density of states (12 atoms, 320 k-points, 1,800-point k-mesh for the density of states, spin-polarised): 59 s on 16 vCPUs (AMD EPYC)."]}}